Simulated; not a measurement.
{"formula": "Hf3Zr3TiN8", "space_group": "R-3m", "property": "plasma frequency and Fermi velocity", "method": {"name": "r²SCAN", "program": "The DFT code and BoltzTraP2 26.3.1", "known_error": "In our tests on 28 metals, its plasma frequencies missed the measured ones by 13% in the median and were mostly too high, most of all in the magnets Fe and FeSn, at 1.7 and 2.6 times the measured."}, "notes": ["BoltzTraP2 interpolated the bands from 2255 irreducible k-points. The sums over the Fermi surface are at 300 K, without spin–orbit coupling. The plasma frequency is Drude's, unscreened. All electrons are taken to have one mean free path λ, which isn't calculated. Correlations that make electrons heavier are left out."], "values": {"plasma_frequency_eV": 5.4, "rms_fermi_velocity_1e5_m_per_s": 7.55, "resistivity_times_mean_free_path_1e-16_ohm_m2": 13.7}, "structure": {"cell": {"a": 6.339, "c": 15.615}, "sites": [["Hf", "9d", 0.5, 0, 0.5], ["Zr", "9e", 0.5, 0, 0], ["Ti", "3b", 0, 0, 0.5], ["N", "6c", 0, 0, 0.2474], ["N", "18h", 0.1581, 0.8419, 0.577]], "relaxed_in": "r²SCAN", "starting_structure": "a calculated one from the Alexandria database"}, "ground_state": {"method": "r²SCAN", "program": "dft", "energy_above_hull_meV_per_atom": 15, "magnetic_order": "none"}, "notes_on_the_results": {"notes": ["On their own k-mesh, these sums have 0.24 states per eV and atom at the Fermi level.", "The resistivity times λ is 13.7 × 10⁻¹⁶ Ω m² in the ab plane and 13.6 along c, with a harmonic mean of 13.7."]}, "run_times": {"this_property": ["r²SCAN single point with band energies (15 atoms, 6×6×6 k-mesh, bands at 49 k-points): 24 s on 4 vCPUs (AMD EPYC).", "r²SCAN single point with band energies, 9 runs (15 atoms, 6×6×6 k-mesh): from 15 s (bands at 146 k-points) to 41 s (bands at 1,127 k-points) on 16 vCPUs (AMD EPYC), summing to 4.1 min.", "BoltzTraP2, band interpolation and Boltzmann transport, 5 runs (15 atoms): from 6 s (4 bands, 146 irreducible k-points) to 39 s (6 bands, 2,255 irreducible k-points) on 4 vCPUs (AMD EPYC), summing to 69 s.", "Together these used 71 vCPU-minutes."]}}